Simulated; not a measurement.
{"formula": "Ba12GaSi3S20", "space_group": "Pm", "property": "band gap and magnetic moments under pressure", "method": {"name": "r²SCAN+rVV10, from cells of slightly less and more volume with the shape and atoms relaxed, at 0 K", "program": "dft", "known_error": "In our tests of r²SCAN on nine mostly stiff crystals without moments, the gap's dE/d ln V was on average 1.0 eV from the measured one and its dE/dP 7 meV per GPa, though a soft crystal's error per GPa can be many times that, and those tests say nothing of a magnet's slopes."}, "notes": ["The remaining notes are on the crystal's structure and ground state.", "Where the moments lie on non-metals, the gap in r²SCAN+rVV10 can be far narrower than a hybrid functional's.", "r²SCAN+rVV10 can choose the wrong magnetic order, or give one to a crystal that really has none."], "caution": "Some of these results are doubtful; see the notes after them.", "structure": {"cell": {"a": 8.531, "b": 9.551, "c": 11.904, "beta": 91.03}, "sites": [["Ba", "1a", 0, 0, 0], ["Ba", "1a", 0.2964, 0, 0.4854], ["Ba", "1b", 0.4968, 0.5, 0.4464], ["Ba", "1b", 0.7785, 0.5, 0.9479], ["Ba", "2c", 0.3174, 0.2748, 0.7882], ["Ba", "2c", 0.4743, 0.2298, 0.1535], ["Ba", "2c", 0.8042, 0.2387, 0.6474], ["Ba", "2c", 0.9655, 0.269, 0.2917], ["Ga", "1a", 0.7047, 0, 0.3799], ["Si", "1a", 0.5825, 0, 0.8699], ["Si", "1b", 0.0846, 0.5, 0.5687], ["Si", "1b", 0.1971, 0.5, 0.0675], ["S", "1a", 0.0691, 0, 0.7263], ["S", "1a", 0.2122, 0, 0.2335], ["S", "1a", 0.3682, 0, 0.9569], ["S", "1a", 0.5397, 0, 0.6938], ["S", "1a", 0.7529, 0, 0.1927], ["S", "1a", 0.935, 0, 0.4816], ["S", "1b", 0.0403, 0.5, 0.7447], ["S", "1b", 0.2398, 0.5, 0.2438], ["S", "1b", 0.4076, 0.5, 0.9774], ["S", "1b", 0.5707, 0.5, 0.706], ["S", "1b", 0.712, 0.5, 0.2016], ["S", "1b", 0.8728, 0.5, 0.4755], ["S", "2c", 0.0772, 0.3143, 0.024], ["S", "2c", 0.2043, 0.3145, 0.5286], ["S", "2c", 0.5808, 0.1979, 0.4182], ["S", "2c", 0.7029, 0.1851, 0.9129]], "relaxed_in": "r²SCAN+rVV10", "starting_structure": "a guess, made by putting other elements into another crystal's structure, and relaxing or resizing it with learned potentials"}, "values": {"gap_slope_with_pressure_meV_per_GPa": -8.5, "gap_slope_with_log_volume_eV": 0.38, "least_direct_gap_slope_with_log_volume_eV": 0.27, "log_moment_slope_with_log_volume": null, "hydrostatic_bulk_modulus_GPa": 45.1}, "ground_state": {"method": "r²SCAN+rVV10", "program": "dft", "energy_above_hull_meV_per_atom": 15, "band_gap_eV": 0.3, "magnetic_order": "antiferromagnetic"}, "notes_on_the_results": {"notes": ["With 1% less and more volume (steps of 0.01 in ln V), and the shape and atoms relaxed, in the same magnetic order, the pressure changes by +0.46 and −0.44 GPa, which is a bulk modulus of 45.1 GPa. Each 1% of volume changes a by 0.37%, b by 0.21% and c by 0.42%, and the angles too.", "The r²SCAN+rVV10 gap changes by −4 meV when squeezed and by +4 meV when stretched, so dE/d ln V is 0.38 eV and dE/dP is −8.5 meV per GPa.", "The least direct gap changes by −3 meV when squeezed and by +3 meV when stretched, so its dE/d ln V is 0.27 eV and its dE/dP is −6.0 meV per GPa.", "The moments are too weak for a slope, at 0.031 μB per atom. From the squeezed cell to the stretched one, the integral of the spin density's size is 0.031, 0.031 and 0.031 μB per atom.", "A slope of under 1 eV in the volume is within the method's error, so even its sign is unsure."]}, "run_times": {"this_property": ["r²SCAN+rVV10 relaxation in a fixed cell, 7 runs (72 atoms, 24 k-points, spin-polarised): from 2.2 min (1 step) to 9.1 min (6 steps) on 16 vCPUs (AMD EPYC), summing to 43 min.", "r²SCAN+rVV10 single point with band energies, 3 runs (72 atoms, 24 k-points, bands at 25 k-points, spin-polarised): 2.8 to 4.2 min each on 16 vCPUs (AMD EPYC), summing to 11 min.", "Together these used 14 vCPU-hours."]}}